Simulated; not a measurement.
{"formula": "CuS2O6F2", "space_group": "P-1", "property": "band gap and magnetic moments under pressure", "method": {"name": "r²SCAN+rVV10, from cells of slightly less and more volume with the shape and atoms relaxed, at 0 K", "program": "dft", "known_error": "In our tests of r²SCAN on nine mostly stiff crystals without moments, the gap's dE/d ln V was on average 1.0 eV from the measured one and its dE/dP 7 meV per GPa, though a soft crystal's error per GPa can be many times that, and those tests say nothing of a magnet's slopes."}, "notes": ["Its molecules, chains or layers are only weakly bound to one another, so the modulus, and any slope per GPa, is rough.", "The remaining notes are on the crystal's structure and ground state.", "Without a U, the gap in r²SCAN+rVV10 of a compound with moments on an open d shell can be several times too narrow.", "r²SCAN+rVV10 can choose the wrong magnetic order, or give one to a crystal that really has none."], "caution": "Some of these results are doubtful; see the notes after them.", "values": {"gap_slope_with_pressure_meV_per_GPa": -35.6, "gap_slope_with_log_volume_eV": 0.8, "least_direct_gap_slope_with_log_volume_eV": 0.77, "log_moment_slope_with_log_volume": 0.01, "hydrostatic_bulk_modulus_GPa": 22.4}, "structure": {"cell": {"a": 4.749, "b": 4.929, "c": 6.752, "alpha": 92.41, "beta": 91.25, "gamma": 117.43}, "sites": [["Cu", "1a", 0, 0, 0], ["S", "2i", 0.34, 0.6754, 0.7682], ["O", "2i", 0.0607, 0.706, 0.8243], ["O", "2i", 0.3242, 0.3846, 0.8038], ["O", "2i", 0.3619, 0.0547, 0.1734], ["F", "2i", 0.3276, 0.6863, 0.5382]], "relaxed_in": "r²SCAN+rVV10", "starting_structure": "a calculated one from the Alexandria database"}, "ground_state": {"method": "r²SCAN+rVV10", "program": "dft", "energy_above_hull_meV_per_atom": 0, "band_gap_eV": 1.28, "magnetic_order": "antiferromagnetic"}, "notes_on_the_results": {"notes": ["With 2% less and more volume (steps of 0.02 in ln V), and the shape and atoms relaxed, in the same magnetic order, the pressure changes by +0.50 and −0.40 GPa, which is a bulk modulus of 22.4 GPa. Each 1% of volume changes a by 0.15%, b by 0.28% and c by 0.56%, and the angles too.", "The r²SCAN+rVV10 gap changes by −16 meV when squeezed and by +16 meV when stretched, so dE/d ln V is 0.80 eV and dE/dP is −35.6 meV per GPa.", "The least direct gap changes by −15 meV when squeezed and by +15 meV when stretched, so its dE/d ln V is 0.77 eV and its dE/dP is −34.2 meV per GPa.", "The integral of the spin density's size, which is 0.10 μB per atom, changes by −0.03% when squeezed and by +0.03% when stretched, so d ln m/d ln V is 0.01.", "A slope of under 1 eV in the volume is within the method's error, so even its sign is unsure.", "The remaining notes are on the crystal's structure and ground state.", "The crystal's relaxation began in space group P-3 with 11 atoms in the primitive cell, and didn't keep that symmetry."]}, "run_times": {"this_property": ["r²SCAN+rVV10 relaxation in a fixed cell, 11 runs (22 atoms, 144 k-points, spin-polarised): from 28 s (1 step) to 85 s (6 steps) on 16 vCPUs (AMD EPYC), summing to 8.6 min.", "r²SCAN+rVV10 single point with band energies, 3 runs (22 atoms, 144 k-points, spin-polarised): from 27 s (bands at 82 k-points) to 32 s (bands at 83 k-points) on 16 vCPUs (AMD EPYC), summing to 89 s.", "Together these used 2.7 vCPU-hours."]}}